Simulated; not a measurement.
{"material": "amorphous Sc₀.₈Ca₀.₂O₁.₄ on In₂AsP", "family": "amorphous insulators on silicon, germanium and other cubic channels", "design": {"channel": "In2AsP", "host": "Sc", "guest": "Ca", "share": 0.2, "nitrogen": 0}, "what": "one cell of amorphous Sc₀.₈Ca₀.₂O₁.₄", "formula": "Ca9Sc36O63", "method": "Quenched from the melt with the learned potential PET-MAD, which also gave the vibrations, and relaxed with its cell in r²SCAN (our DFT code). The gap with vibrations is from one snapshot, so its difference from the gap at rest is noisy. A gap is at Γ. It passes over one filled level for every 20 anions, and up to as many empty ones that are spread over fewer than ten atoms. Our DFT code is version 0.2.0, and VASP is version 6.6.1, in our patched build r10. PET-MAD gives forces in two ways, as the gradient of its energy and by a quicker direct prediction, which needn't agree with it. This cell was quenched with the gradient, and the glasses in the method's own check against measurements with the direct forces. The optical permittivity is from r²SCAN in VASP.", "check_against_measurements": {"summary": "This method failed its check, against internal photoemission from one group on 12 channels and photoemission from seven groups on silicon. Between channels, a change in the insulator's conduction edge over the channel's valence edge was 0.68 eV off (root mean square), where 0.5 was allowed and predicting no change gives 0.70. A change of insulator was 0.69 eV off for electrons, against 0.64, and 0.87 for holes, against 0.92. Without silica, both were about twice as far off as predicting no change. Against internal photoemission, the conduction edges of insulators other than silica lay 0.5 eV too low on silicon, on average, and 0.5 eV too high on germanium. Barriers for holes were 0.7 eV too high on average, and Al₂O₃'s and HfO₂'s on silicon 0.9 to 2.3 eV too high. Nine of the alloy channels weren't compared, SiGe among them. The channel's gap, which the barrier for electrons subtracts, is unchecked, as are the density, the permittivity and the bonds.", "properties": {}}, "caveats": ["By our own rule, a cell is partly crystallised if its cations' strongest Bragg peak is over half a perfect crystal's. Glassy ones have 0.15 to 0.4 of it, and some lie between.", "The hybrid's gaps of these glasses can miss those of real films by about 2 eV either way. Silica's is 9.9 eV against a measured 8.9 (Afanas'ev and Stesmans, 2000)."], "quench_ps": 13.8, "partly_crystallised": false, "density_g_cm3": 3.48, "optical_permittivity_zz": 3.924, "gap_ev": {"r2scan": 4.212, "hse06": 5.319, "dielectric_dependent_pbe0": 6.112, "dielectric_dependent_pbe0_with_vibrations": 5.765}, "cations": {"Ca": {"anions_around": 6.0, "median_bond_angstrom": 2.361}, "Sc": {"anions_around": 5.556, "median_bond_angstrom": 2.09}}, "largest_force_left_ev_angstrom": 0.023, "structure_from_learned_potential": {"lattice_angstrom": [[11.25, 0.0, 0.0], [0.0, 11.25, 0.0], [0.0, 0.0, 11.25]], "sites_fractional": [["O", 0.0779, 0.8425, 0.712], ["O", 0.1213, 0.1307, 0.1524], ["Ca", 0.229, 0.7495, 0.0873], ["O", 0.7907, 0.1819, 0.5327], ["O", 0.751, 0.0956, 0.797], ["Sc", 0.5087, 0.6316, 0.1485], ["O", 0.6129, 0.2152, 0.1711], ["Sc", 0.138, 0.6866, 0.7765], ["O", 0.0291, 0.7967, 0.1446], ["Sc", 0.7238, 0.8311, 0.3561], ["O", 0.0532, 0.0877, 0.4358], ["Sc", 0.6101, 0.2671, 0.5681], ["O", 0.894, 0.5675, 0.0617], ["Sc", 0.5637, 0.7695, 0.6248], ["O", 0.0473, 0.3701, 0.1634], ["Sc", 0.0754, 0.9164, 0.5429], ["O", 0.0989, 0.6706, 0.9433], ["Sc", 0.4312, 0.6256, 0.429], ["Sc", 0.9819, 0.7383, 0.3101], ["O", 0.8846, 0.9003, 0.3181], ["O", 0.4816, 0.1543, 0.8845], ["O", 0.9031, 0.1867, 0.9793], ["Sc", 0.7197, 0.4952, 0.036], ["Sc", 0.7828, 0.2199, 0.1208], ["Sc", 0.4084, 0.8661, 0.2928], ["Sc", 0.4114, 0.7799, 0.8563], ["O", 0.4434, 0.8024, 0.4764], ["O", 0.3082, 0.4948, 0.4457], ["Sc", 0.1086, 0.1711, 0.5927], ["O", 0.5393, 0.4611, 0.102], ["Sc", 0.7082, 0.7196, 0.8635], ["Sc", 0.7409, 0.0222, 0.6177], ["Sc", 0.086, 0.1675, 0.9683], ["Ca", 0.5689, 0.0943, 0.3186], ["Ca", 0.0717, 0.4741, 0.9985], ["O", 0.698, 0.3137, 0.9701], ["O", 0.0455, 0.7559, 0.4788], ["O", 0.4113, 0.6832, 0.0077], ["O", 0.8807, 0.687, 0.8089], ["Ca", 0.9751, 0.989, 0.1582], ["O", 0.3826, 0.0292, 0.3634], ["O", 0.2484, 0.1226, 0.8941], ["Sc", 0.8727, 0.0609, 0.41], ["Ca", 0.2221, 0.4661, 0.2552], ["O", 0.0312, 0.9945, 0.9448], ["O", 0.7613, 0.0297, 0.0797], ["O", 0.5528, 0.5864, 0.5714], ["Ca", 0.3968, 0.9959, 0.56], ["Ca", 0.88, 0.7664, 0.6252], ["O", 0.8571, 0.5463, 0.5715], ["Sc", 0.8543, 0.3512, 0.5234], ["O", 0.3654, 0.6945, 0.2616], ["O", 0.497, 0.2573, 0.425], ["Sc", 0.0982, 0.3653, 0.7456], ["O", 0.5295, 0.9199, 0.955], ["O", 0.224, 0.379, 0.8722], ["O", 0.8878, 0.1559, 0.2593], ["O", 0.3069, 0.6429, 0.7943], ["Sc", 0.5705, 0.4871, 0.738], ["Sc", 0.0476, 0.2448, 0.2899], ["O", 0.9468, 0.3882, 0.8458], ["Sc", 0.3668, 0.0304, 0.9945], ["O", 0.0677, 0.5422, 0.7044], ["O", 0.2512, 0.274, 0.6396], ["Sc", 0.7085, 0.578, 0.4579], ["O", 0.5708, 0.5858, 0.3252], ["Sc", 0.8707, 0.52, 0.7499], ["Sc", 0.2842, 0.1197, 0.2369], ["O", 0.8052, 0.8435, 0.9653], ["O", 0.7292, 0.364, 0.6965], ["O", 0.2061, 0.0167, 0.6228], ["O", 0.9523, 0.3788, 0.3781], ["O", 0.2483, 0.5267, 0.077], ["Sc", 0.8047, 0.2699, 0.8383], ["O", 0.569, 0.0964, 0.6322], ["Sc", 0.3413, 0.5258, 0.9335], ["Ca", 0.5974, 0.3827, 0.2856], ["O", 0.0593, 0.168, 0.7677], ["Sc", 0.5689, 0.0181, 0.8001], ["O", 0.9054, 0.9617, 0.5751], ["Sc", 0.1579, 0.9834, 0.804], ["O", 0.6971, 0.8695, 0.7242], ["O", 0.4575, 0.8954, 0.7196], ["O", 0.2292, 0.2666, 0.3489], ["O", 0.0219, 0.3312, 0.589], ["Sc", 0.9217, 0.4854, 0.2357], ["O", 0.385, 0.1798, 0.1088], ["O", 0.6561, 0.686, 0.0514], ["Sc", 0.5233, 0.2809, 0.0257], ["O", 0.473, 0.3492, 0.6507], ["O", 0.7086, 0.7547, 0.5128], ["O", 0.6982, 0.9907, 0.4341], ["O", 0.2733, 0.8859, 0.9039], ["Sc", 0.6583, 0.8821, 0.0722], ["O", 0.7743, 0.3977, 0.1802], ["O", 0.5524, 0.6772, 0.7828], ["Ca", 0.0632, 0.5342, 0.4973], ["O", 0.3178, 0.9431, 0.1532], ["O", 0.715, 0.5346, 0.8542], ["Sc", 0.3466, 0.3295, 0.4933], ["O", 0.6953, 0.3979, 0.4563], ["O", 0.0659, 0.5833, 0.2975], ["O", 0.8228, 0.6539, 0.3228], ["Sc", 0.3611, 0.2744, 0.7952], ["O", 0.5833, 0.8711, 0.2381], ["Sc", 0.8525, 0.0157, 0.9221], ["Sc", 0.9446, 0.7255, 0.0016], ["O", 0.4648, 0.4041, 0.8768]]}, "structure_after_r2scan": {"lattice_angstrom": [[11.266, 0.027, -0.064], [0.027, 11.201, 0.092], [-0.064, 0.092, 11.294]], "sites_fractional": [["O", 0.0758, 0.8447, 0.7139], ["O", 0.1207, 0.1309, 0.1536], ["Ca", 0.2294, 0.7514, 0.0862], ["O", 0.791, 0.1822, 0.5337], ["O", 0.7505, 0.0949, 0.7969], ["Sc", 0.5096, 0.6321, 0.148], ["O", 0.6149, 0.2149, 0.1719], ["Sc", 0.136, 0.6868, 0.7771], ["O", 0.0276, 0.796, 0.1461], ["Sc", 0.7236, 0.8323, 0.3566], ["O", 0.0514, 0.0888, 0.4386], ["Sc", 0.6103, 0.2698, 0.568], ["O", 0.8933, 0.5676, 0.0604], ["Sc", 0.5629, 0.7692, 0.6229], ["O", 0.0468, 0.3725, 0.1661], ["Sc", 0.0749, 0.9173, 0.5449], ["O", 0.0991, 0.6717, 0.9438], ["Sc", 0.4314, 0.6252, 0.4272], ["Sc", 0.9814, 0.7382, 0.3123], ["O", 0.8844, 0.9007, 0.3202], ["O", 0.4803, 0.1539, 0.8825], ["O", 0.9038, 0.1854, 0.979], ["Sc", 0.7189, 0.4963, 0.0349], ["Sc", 0.7836, 0.2192, 0.1204], ["Sc", 0.4104, 0.8661, 0.2915], ["Sc", 0.4111, 0.7792, 0.8549], ["O", 0.4441, 0.8025, 0.4742], ["O", 0.3084, 0.4953, 0.4452], ["Sc", 0.1102, 0.1724, 0.5929], ["O", 0.5381, 0.4612, 0.1004], ["Sc", 0.7083, 0.7208, 0.8612], ["Sc", 0.7416, 0.0228, 0.6179], ["Sc", 0.0866, 0.1649, 0.9713], ["Ca", 0.5665, 0.0968, 0.3199], ["Ca", 0.0715, 0.4735, 0.9988], ["O", 0.6977, 0.313, 0.9704], ["O", 0.0474, 0.7559, 0.4808], ["O", 0.41, 0.6828, 0.0075], ["O", 0.8799, 0.6866, 0.8083], ["Ca", 0.9744, 0.9892, 0.1605], ["O", 0.3825, 0.029, 0.3621], ["O", 0.2467, 0.1234, 0.898], ["Sc", 0.8711, 0.0614, 0.4104], ["Ca", 0.2205, 0.4676, 0.2568], ["O", 0.0319, 0.9925, 0.947], ["O", 0.7636, 0.0278, 0.0797], ["O", 0.5532, 0.5862, 0.5706], ["Ca", 0.3951, 0.9972, 0.5585], ["Ca", 0.8806, 0.7649, 0.6236], ["O", 0.8568, 0.5449, 0.5716], ["Sc", 0.8554, 0.3515, 0.524], ["O", 0.3664, 0.6949, 0.2598], ["O", 0.4972, 0.2599, 0.4239], ["Sc", 0.0976, 0.3644, 0.7469], ["O", 0.5309, 0.9188, 0.9527], ["O", 0.2244, 0.3792, 0.8727], ["O", 0.8891, 0.1557, 0.2584], ["O", 0.3053, 0.6434, 0.7954], ["Sc", 0.5698, 0.4874, 0.7386], ["Sc", 0.048, 0.2445, 0.2918], ["O", 0.9472, 0.3849, 0.8455], ["Sc", 0.3686, 0.0297, 0.9935], ["O", 0.0655, 0.5425, 0.7062], ["O", 0.2521, 0.2743, 0.6408], ["Sc", 0.7077, 0.5782, 0.458], ["O", 0.5708, 0.5854, 0.3245], ["Sc", 0.8702, 0.5192, 0.7503], ["Sc", 0.2851, 0.1201, 0.2347], ["O", 0.8044, 0.8428, 0.9637], ["O", 0.7282, 0.3644, 0.6966], ["O", 0.2067, 0.0165, 0.6242], ["O", 0.9514, 0.3768, 0.3783], ["O", 0.2483, 0.5245, 0.0781], ["Sc", 0.8024, 0.2696, 0.8393], ["O", 0.5691, 0.0964, 0.6292], ["Sc", 0.3409, 0.525, 0.9357], ["Ca", 0.5996, 0.3831, 0.2843], ["O", 0.0608, 0.1649, 0.7663], ["Sc", 0.5687, 0.0181, 0.7974], ["O", 0.9042, 0.9603, 0.5741], ["Sc", 0.157, 0.9857, 0.8046], ["O", 0.6956, 0.8686, 0.7229], ["O", 0.458, 0.8951, 0.717], ["O", 0.2298, 0.2655, 0.3504], ["O", 0.0239, 0.3333, 0.5893], ["Sc", 0.9208, 0.4861, 0.2359], ["O", 0.3882, 0.179, 0.1082], ["O", 0.6559, 0.685, 0.0499], ["Sc", 0.5238, 0.2808, 0.0259], ["O", 0.473, 0.3494, 0.6504], ["O", 0.7083, 0.7546, 0.5132], ["O", 0.6979, 0.9919, 0.4335], ["O", 0.2757, 0.8875, 0.9036], ["Sc", 0.6593, 0.8806, 0.0709], ["O", 0.7742, 0.3978, 0.1796], ["O", 0.5514, 0.6758, 0.7814], ["Ca", 0.0644, 0.5331, 0.4995], ["O", 0.3177, 0.944, 0.1524], ["O", 0.7154, 0.5338, 0.8535], ["Sc", 0.347, 0.3293, 0.4934], ["O", 0.6956, 0.398, 0.4556], ["O", 0.065, 0.5829, 0.3005], ["O", 0.8222, 0.6543, 0.3243], ["Sc", 0.3619, 0.2765, 0.7946], ["O", 0.5839, 0.8694, 0.2355], ["Sc", 0.8536, 0.0152, 0.9234], ["Sc", 0.9455, 0.7266, 0.0016], ["O", 0.4652, 0.4052, 0.8755]]}, "run_times": ["r²SCAN and HSE06 on the channel's crystal in our DFT code (8 atoms): 118 s on 16 vCPUs (AMD EPYC).", "melt and quench of the insulator on the channel with PET-MAD, 10 runs (256 atoms): 795 to 1,354 s each on 16 vCPUs (Intel Xeon).", "r²SCAN relaxation of the stack in our DFT code, 10 runs (256 atoms): 349 to 762 s each on 16 vCPUs (Intel Xeon).", "melt, quench and vibrations of the glass with PET-MAD, on its energy's gradient, 6 runs (108 atoms): 4,487 to 4,565 s each on 4 vCPUs (AMD EPYC).", "r²SCAN relaxation of the glass in our DFT code, 6 runs (108 atoms): 86 to 330 s each on 16 vCPUs (AMD EPYC).", "levels of the glass in our DFT code, once with HSE06 and twice with dielectric-dependent PBE0, 6 runs (108 atoms): 200 to 431 s each on 16 vCPUs (AMD EPYC, Intel Xeon)."]}